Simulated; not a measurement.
{"formula": "Cs2NaMnF6", "space_group": "C2/m", "property": "magnetic ground state among collinear orders", "method": {"name": "r²SCAN+U (U = 1.7 eV on Mn)", "program": "dft", "known_error": "On oxides and halides with a U in our tests, it told rightly whether a magnet has a net moment or is an antiferromagnet in 158 of 184, missed measured ordered moments by 0.3 μB on average, and gave an order to 10 of 11 that really have none. Its competing phases and elements may have used one too. Put on one zero, their energies agreed within 0.13 meV per atom in nine of ten, but about one magnetic run in fifty ended in another state."}, "notes": ["The moments are spins alone, and a site's is that within a sphere whose radius is about 0.4 of its atom's shortest bond.", "A label such as Mn1 counts that element's sites, in the structure's order.", "In our tests on five chlorides and bromides, the gap in r²SCAN with a U was up to 1.5 eV too narrow. We have tested no fluoride, whose gap may be several eV too narrow.", "With a U, an order of the d orbitals can distort a crystal far more than it really does."], "caution": "Some of these results are doubtful; see the notes after them.", "values": {"magnetic_order": "ferromagnetic", "kind_of_order_is_decided_in_this_method": false, "net_moment_μB_per_formula_unit": 4.0, "magnetisation_T": 0.27, "site_moments_μB": {"Mn1": 3.31, "Mn2": 3.3, "F2": 0.06, "F1": 0.06}, "list_of_orders": [{"order": "spins opposed in all of the Mn1–Mn1 pairs at 6.16 Å, half of the Mn1–Mn2 pairs at 6.20 Å and all at 6.29 Å", "energy_meV_per_magnetic_atom": -0.1}, {"order": "spins opposed in all of the Mn1–Mn1 pairs at 6.16 Å, half of the Mn1–Mn2 pairs at 6.20 Å and half at 6.29 Å", "energy_meV_per_magnetic_atom": 0.0}, {"order": "spins opposed in none of the Mn1–Mn1 pairs at 6.16 Å, all of the Mn1–Mn2 pairs at 6.20 Å and all at 6.29 Å", "energy_meV_per_magnetic_atom": 0.0}, {"order": "parallel spins", "energy_meV_per_magnetic_atom": 0}]}, "structure": {"cell": {"a": 11.012, "b": 6.161, "c": 10.757, "beta": 109.4}, "sites": [["Cs", "4i", 0.1358, 0, 0.383], ["Cs", "4i", 0.2778, 0, 0.8484], ["Na", "4i", 0.4114, 0, 0.2107], ["Mn", "2a", 0, 0, 0], ["Mn", "2d", 0, 0.5, 0.5], ["F", "4i", 0.1986, 0, 0.112], ["F", "4i", 0.3894, 0, 0.6253], ["F", "8j", 0.032, 0.2166, 0.8921], ["F", "8j", 0.1021, 0.2878, 0.6116]], "relaxed_in": "r²SCAN+U (U = 1.7 eV on Mn)", "starting_structure": "a calculated one from the Materials Project"}, "ground_state": {"method": "r²SCAN+U", "program": "dft", "energy_above_hull_meV_per_atom": 0}, "notes_on_the_results": {"notes": ["By their coarse meshes of k-points, the list's energies can be several meV off.", "The lowest orders that were compared lie within 1 meV per magnetic atom of each other, so in this method the crystal would order only below about 10 K, if at all, unless other pairs of spins couple more strongly.", "The crystal's relaxation began in space group R-3m with 20 atoms in the primitive cell, and didn't keep that symmetry.", "The magnetic order is undecided, since the lowest states are too close to rank with confidence. One of them has opposed spins and no net moment, and the values are for another.", "No state is clearly lower than this one, of those found from nine collinear starts. The list's distances and energies, per Mn, are from rougher runs with fewer k-points, on the structure relaxed from parallel spins. With the full k-points, and relaxed only where that promised a gain, the best other state lies 0.1 meV per Mn lower. That is so slight that parallel spins are shown by convention. The list leaves out further states, from 0.0 up.", "The electrons with a U may settle in several states, and this is the lowest that a search found in this cell. The orbitals with a U have less symmetry than the starting structure, and the atoms were free to follow. A run that starts from free atoms' orbitals, with high parallel spins, ends instead in a metal. That lies 21 meV per atom above the lowest state that a search of the orbitals finds, with both on a starting guess that a learned potential had relaxed and DFT hadn't."]}}